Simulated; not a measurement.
{"formula": "MnGa4", "space_group": "Im-3m", "property": "relaxed structure and ground state", "method": {"name": "vdW-DF-cx", "program": "VASP 6.6.1", "in_general": "The crystal is relaxed with density functional theory in VASP, a plane-wave PAW code, using vdW-DF-cx, a nonlocal van der Waals functional, with spin. DFT starts from a learned potential's guess (PET-MAD or PET-OMat) where that lies near the starting structure, and from the starting structure too where the guess goes far. A few collinear magnetic orders are tried wherever a moment survives, and the relaxation keeps the starting symmetry unless such an order lowers it. All this is at 0 K, for perfectly ordered crystals, without zero-point energy, spin–orbit coupling or a Hubbard U. VASP gives the energies, forces and stresses, and our own optimiser moves the atoms and the cell, with the stress corrected for the finite cutoff.", "caveats": ["This functional's exchange is a GGA's, which makes a magnetic insulator's gap far too narrow, or closes it. In our test rev-vdW-DF2 gave NiCl₂ 1.0 eV, where HSE06 gave 4.2."]}, "notes": ["This functional's exchange is a GGA's, which makes a magnetic insulator's gap far too narrow, or closes it. In our test rev-vdW-DF2 gave NiCl₂ 1.0 eV, where HSE06 gave 4.2."], "structure": {"cell": {"a": 5.539}, "sites": [["Mn", "2a", 0, 0, 0], ["Ga", "8c", 0.25, 0.25, 0.25]], "relaxed_in": "vdW-DF-cx", "starting_structure": "a calculated one from the Materials Project", "before_relaxation": {"space_group": "Im-3m", "cell": {"a": 5.544}, "sites": [["Mn", "2a", 0, 0, 0], ["Ga", "8c", 0.25, 0.25, 0.25]]}}, "values": {"volume_Å3_per_atom": 16.99, "density_g_per_cm3": 6.52, "formation_energy_eV_per_atom": -0.184, "band_gap_eV": 0.0, "magnetic_order": "antiferromagnetic", "net_spin_moment_μB_per_formula_unit": 0.0, "largest_atomic_spin_moment_μB": 1.07}, "notes_on_the_results": {"notes": ["Relaxed MnGa₄: space group Im-3m, 5 atoms in the primitive cell, 16.99 Å³ per atom, 6.52 g/cm³", "Neighbours: Mn has 8 Ga at 2.40 Å [cube]. Ga has 2 Mn at 2.40 Å (180° apart) and 6 Ga at 2.77 Å.", "Formation energy: −0.184 eV per atom, from antiferromagnetic fcc Mn (space group Fm-3m, not its usual form) and α-Ga (space group Cmce).", "Magnetism: antiferromagnetic, with no net moment. Spins are opposed in all of the Mn–Mn pairs at 4.80 Å and in none at 5.54 Å. The spins form alternating (100) layers, 2.8 Å apart. The moments within atomic spheres, whose radii are about 0.4 of each atom's shortest bond and so grow with it, are Mn ±1.07 μB.", "This is the lowest state found from eight collinear starts. On the structure relaxed from parallel spins, rougher runs with fewer k-points give the states these energies in meV per Mn, by the share of Mn–Mn pairs that are opposed: this order (all at 4.79 Å), −42; parallel (0.5 μB on Mn), 0; half at 4.79 Å (0.2 μB on Mn), +18.3; no moments, +30. With each relaxed and with the full k-points, this state lies 23 meV per Mn below parallel spins.", "Band gap (vdW-DF-cx): none, so it is a metal. The density of states at the Fermi level, averaged over about 0.1 eV, is 0.30 per eV per atom."]}, "run_times": {"this_calculation": ["VASP, vdW-DF-cx single point, 14 runs: from 24 s (5 atoms, 4×4×4 k-mesh, spin-polarised, light settings) to 5.0 min (10 atoms, 7×7×7 k-mesh, spin-polarised) on 16 vCPUs, summing to 21 min.", "VASP, vdW-DF-cx single point (20 atoms, 4×4×4 k-mesh, spin-polarised, light settings): 2.2 min on 32 vCPUs (AMD EPYC).", "The learned potential PET-OMat, finite-difference Hessian to precondition DFT's relaxation, 3 runs: from 8 s to 10 s (both of those: 5 atoms) on 4 vCPUs (Intel Xeon), summing to 27 s.", "VASP, vdW-DF-cx relaxation, 3 runs (spin-polarised): from 97 s (5 atoms, 6×6×6 k-mesh, 3 steps) to 5.3 min (10 atoms, 5×5×5 k-mesh, 5 steps) on 16 vCPUs (Intel Xeon), summing to 9.1 min.", "VASP, vdW-DF-cx single point with band energies (10 atoms, 7×7×7 k-mesh, bands at 48 k-points, spin-polarised): 3.5 min on 16 vCPUs (AMD EPYC).", "Together these used 10 vCPU-hours."]}}